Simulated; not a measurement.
{"formula": "Rb2Li2ThS4", "space_group": "C2/m", "property": "Bader charges", "method": {"name": "r²SCAN+rVV10, with Bader's analysis of the density", "program": "our DFT code", "known_error": "In our tests on over 100 crystals, our DFT code's and VASP's mean charges of an element differed by 0.01 e in the median, and by about 0.3 e at most, in perchlorates, where our DFT code's match a calculation with all the electrons."}, "notes": ["Sites are numbered by element in the order of the structure's list, and are given only where an element's atoms differ by 0.05 e or more.", "A Bader charge is not an oxidation state: in a salt it's usually smaller, and in an alloy it also counts how the atoms share the space.", "Our own script averages the atoms' charges, and gives any maximum of the density on a bond between two like atoms of a non-metal or metalloid to those atoms.", "The values leave out spin–orbit coupling.", "The remaining notes are on the crystal's structure and ground state.", "The gap in r²SCAN+rVV10 is typically 20 to 30% too narrow, by our tests."], "structure": {"cell": {"a": 15.078, "b": 4.173, "c": 7.663, "beta": 109.94}, "sites": [["Rb", "4i", 0.1393, 0, 0.5639], ["Li", "4i", 0.3166, 0, 0.0122], ["Th", "2a", 0, 0, 0], ["S", "4i", 0.1953, 0, 0.1599], ["S", "4i", 0.4808, 0, 0.23]], "relaxed_in": "r²SCAN+rVV10", "starting_structure": "a calculated one from the Alexandria database"}, "values": {"mean_charges_e": {"Rb": 0.81, "Li": 0.87, "Th": 2.35, "S": -1.43}, "charges_of_unlike_sites_e": {"S1": -1.5, "S2": -1.36}, "mean_basin_volumes_Å3": {"Rb": 28.2, "Li": 3.5, "Th": 20.8, "S": 35.5}}, "ground_state": {"method": "r²SCAN+rVV10", "program": "our DFT code", "energy_above_hull_meV_per_atom": 0, "magnetic_order": "none"}, "run_times": {"this_property": ["Our DFT code, r²SCAN+rVV10 single point with Bader charges (9 atoms, 200 k-points): 8 s on 16 vCPUs (AMD EPYC)."]}}